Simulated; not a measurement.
{"molecule": "IrCl2(NH2)", "what": "The cross section and rate for the ionisation of amidodichloroiridium by electrons, with its polarisability, in the gas", "formula": "H2Cl2IrN", "ligands": {"NH2": "amido"}, "about": "Each species is calculated as one molecule in vacuum, in its lowest form found. Molecules are chosen to fill series, and some have never been made.", "series": ["The ions of MCl2(NH2), in the gas", "The ions of IrCl2X, in the gas", "The ions of IrClₙ(NH2), in the gas", "The ions of IrCl₃₋ₙ(NH2)ₙ, in the gas"], "method": {"structure": "The lowest form found of the neutral, a singlet, from starts that the learned potential OrbMol-v2 proposed. It was relaxed in ωB97X-D3(BJ), in PySCF.", "cross_section": "The binary-encounter-Bethe (BEB) model of Kim and Rudd (Phys. Rev. A 50, 3954), a formula with no fitted constant, on the binding and kinetic energies of Hartree–Fock orbitals from PySCF 2.15.1. Those are in def2-TZVP. The level with the largest share (93%) of the orbital that ωB97X-D3(BJ)'s ion lacks is moved to ωB97M-V's vertical ionisation energy, as is any that lies above that, and the others keep Hartree–Fock's energies, which are often too deep. The rates depend strongly on those levels, so they're rougher than the peak. It's the total over all the ions that a collision gives, but leaves out excitation followed by autoionisation. Orbitals of like energies are listed together. Atoms beyond Ne have that basis uncontracted, and SBKJC core potentials, after Huo and Kim (Chem. Phys. Lett. 319, 576). Ionisation from those cores is left out.", "on_G₀W₀'s_levels": "The same sum, on ωB97X-D3(BJ)'s orbitals in that basis, with their binding energies from PySCF's G₀W₀ (density-fitted, by analytic continuation), and with no level moved. Each estimates a band of the photoelectron spectrum, without spin–orbit coupling, though beyond about 20 eV a real band often breaks up into satellites. Levels that DFT puts deeper than 40 eV only keep DFT's energies, and are marked so. A level's make-up is Löwdin's, in the free atoms' orbitals.", "dipole_and_polarisability": "ωB97M-V without its VV10 term, in PySCF, with all electrons in x2c-TZVPPall and diffuse functions. The polarisability is the electronic part alone, from the dipole in small static fields."}, "checks_against_measurements": ["On 1 measured peak cross section of a transition metal's compound, BEB on Hartree–Fock's levels is off by 0.30 Å² (2.0%), but that is too few to judge. BEB on G₀W₀'s levels is off by 9.7%.", "The rates, and the cross sections away from the peak, aren't checked.", "On 23 measured first photoelectron bands of transition metals' compounds (mostly closed shells), G₀W₀ is off by a mean of 0.25 eV (2.6%) and at most 0.7 eV, which passes the limit of 5% that was set beforehand. Their deeper levels aren't checked.", "On 16 measured polarisabilities (of hydrides, halides, three metallocenes and OsO4), ωB97M-V is off by a mean of 0.31 Å³ (3.6%), which passes the limit of 6% that was set beforehand, as do its trends. It had no case like this one, so this counts as unchecked."], "vertical_ionisation_energy_eV": {"ωB97M-V": 8.72, "PBE0-D3(BJ)": 8.54, "r²SCAN-D4": 8.28, "B2GP-PLYP-D3(BJ)": 8.62, "CCSD(T)": 8.66}, "Hartree–Fock_orbitals_[binding_eV,kinetic_eV,electrons]": [[10.3, 47.3, 2, "moved to the ionisation energy"], [10.4, 47.4, 2], [11.4, 48.5, 2], [12.1, 29.6, 2], [13.1, 23.3, 2], [13.1, 29.4, 2], [13.7, 35.4, 2], [14.6, 37.3, 2], [15.6, 31.4, 2], [15.6, 35.4, 2], [18.3, 46.8, 2], [20.3, 37.0, 2], [29.4, 16.0, 4], [32.4, 52.5, 2], [68.4, 60.2, 6], [115.9, 45.8, 2], [425.6, 601.9, 2]], "BEB_cross_section_Å²": {"10 eV": 0.182, "12 eV": 0.659, "15 eV": 2.18, "20 eV": 5.35, "30 eV": 9.7, "50 eV": 13.3, "70 eV": 14.1, "100 eV": 13.7, "200 eV": 11.0, "500 eV": 6.48, "1000 eV": 3.93}, "its_peak": {"eV": 75, "Å²": 14.1}, "BEB_rate_coefficient_for_Maxwellian_electrons_m³_per_s": {"kT = 2 eV": {"value": 4e-16, "with_the_methods'_highest_and_lowest_ionisation_energies": [4e-16, 4.8e-16]}, "kT = 3 eV": {"value": 3.1e-15, "with_the_methods'_highest_and_lowest_ionisation_energies": [3.1e-15, 3.4e-15]}, "kT = 5 eV": {"value": 1.9e-14, "with_the_methods'_highest_and_lowest_ionisation_energies": [1.9e-14, 2e-14]}, "kT = 10 eV": {"value": 9.9e-14, "with_the_methods'_highest_and_lowest_ionisation_energies": [9.9e-14, 1e-13]}}, "on_G₀W₀'s_levels": {"G₀W₀_levels_[binding_eV,kinetic_eV,electrons,make-up]": [[8.6, 50.5, 2, "59% Ir 5d, 40% Cl 3p"], [8.7, 47.1, 2, "74% Ir 5d, 20% Ir 6s"], [9.3, 53.9, 2, "73% Ir 5d, 21% Cl 3p"], [11.3, 30.1, 2, "74% Cl 3p, 25% N 2p"], [12.2, 24.1, 2, "90% Cl 3p"], [12.2, 29.4, 4, "72% Cl 3p"], [12.6, 32.5, 2, "60% Cl 3p, 40% Ir 5d"], [14.3, 30.3, 2, "66% Cl 3p, 23% Ir 5d"], [14.3, 38.0, 2, "40% Ir 5d, 35% Cl 3p"], [16.6, 48.2, 2, "59% N 2p, 25% Ir 5d"], [18.6, 37.5, 2, "65% N 2p, 27% H 1s"], [24.8, 16.2, 4, "90% Cl 3s"], [28.1, 53.5, 2, "64% N 2s, 26% H 1s"], [59.4, 60.8, 2, "100% Ir 5p", "DFT's"], [61.5, 60.5, 4, "98% Ir 5p", "DFT's"], [104.0, 46.8, 2, "98% Ir 5s", "DFT's"], [394.4, 601.4, 2, "100% N 1s", "DFT's"]], "BEB_cross_section_Å²": {"10 eV": 0.452, "12 eV": 1.32, "15 eV": 3.66, "20 eV": 7.5, "30 eV": 12.4, "50 eV": 16.2, "70 eV": 16.8, "100 eV": 16.2, "200 eV": 12.7, "500 eV": 7.41, "1000 eV": 4.48}, "its_peak": {"eV": 70, "Å²": 16.8}, "BEB_rate_coefficient_for_Maxwellian_electrons_m³_per_s": {"kT = 2 eV": 7.3e-16, "kT = 3 eV": 5e-15, "kT = 5 eV": 2.8e-14, "kT = 10 eV": 1.3e-13}, "agreement": "Its first level, at 8.56 eV, is 3% below ωB97M-V's vertical ionisation energy without its spin–orbit shift. Its peak is 19% above that on Hartree–Fock's levels, and its rate at kT = 3 eV is 63% above theirs."}, "in_ωB97M-V": {"dipole_moment_D": 3.97, "mean_polarisability_Å³": 11.8}, "atoms_in_ωB97X-D3(BJ)_Å": "Ir 0.000 0.000 0.000; Cl -0.127 -2.153 -0.336; Cl 0.235 1.504 -1.565; N -0.094 0.578 1.693; H 0.733 0.689 2.270; H -0.977 0.813 2.133", "run_times": ["ωB97X-D3(BJ) relaxations of a neutral species, with its vibrations, and its single points in four functionals and with spin–orbit coupling, and its ions at that structure, its Hartree–Fock orbitals and its dipole in small fields, in PySCF (6 atoms): 1,061 s on 4 vCPUs (AMD EPYC).", "ωB97X-D3(BJ) single points of a neutral and its cation, with the neutral's Hartree–Fock orbitals and G0W0 levels, in PySCF (6 atoms): 30 s on 4 vCPUs (AMD EPYC)."]}